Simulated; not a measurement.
{"material": "amorphous SiO₂/largely crystalline HfO₂ with an oxide layer of 75% Sr and 25% Ta", "family": "dipole layers between amorphous silica and largely crystalline hafnia", "design": {"dopant": "Sr", "codopant": "Ta", "share": 25}, "added_cations_1e14_per_cm2": {"Sr": 5.44, "Ta": 1.81}, "method": "Learned potentials made this structure. NEP89 quenched the two films, and PET-MAD relaxed them, and then, with every mass set to 25 u, melted the middle of the stack at 5000 K, held it at 3200 K for 4.5 ps, cooled it to 1400 K in 9 ps and then to 100 K, and relaxed it. r²SCAN at 500 eV (PAW, Γ point, dipole correction) then relaxed it for up to 12 steps, towards 0.12 eV/Å. Atoms tagged 0 stayed where the potentials put them, and those tagged 2 moved as one body. The undoped stacks' and crystalline oxides' values were calculated beforehand in the DFT code, with the same PAW files. A threshold shift is the vacuum step of a blank, which is the same stack with a layer of HfO₂, less this stack's.", "check_against_measurements": "This method missed its check: for six elements, differences between mean shifts were 0.32 V off, where 0.25 was allowed and predicting no change gives 0.44. That supports a large change's direction, and not its size. The other quantities are unchecked. Measured with Sr alone, in other stacks: the most negative of five caps of unknown dose (Kirsch et al., Applied Physics Letters, 2008), whose shifts were 0.25 to 0.6 V in size (Sivasubramani et al., VLSI Symposium 2007).", "limits": "There is no silicon channel, gate metal or fixed charge, and the layer was put at the interface by hand. The potentials have no explicit long-range electrostatics. PET-MAD's energies favour large dipoles more than r²SCAN's do, so it probably exaggerates differences between layers. The slab's free faces can set its gap. The melt's height is fixed by an assumed volume for each oxide, which the added thickness mostly repeats.", "note": "This is one small glass. Its step scatters from glass to glass by 0.6 to 1.2 V, depending on the layer, so only the mean of many is a prediction. A state's shares are as the DFT code divides it among the atoms, and another division would give other shares.", "zero_of_the_shifts": "The blank only adds HfO₂ to HfO₂, which should shift nothing, yet its vacuum step lies 0.26 ± 0.05 V from that of the stack with no layer, for an unknown cause. So the zero of these shifts is unsure by about that much, and those from the blank were mostly more negative than the measured ones.", "threshold_shift_of_all_cells_V": {"mean": -0.908, "standard_error": 0.078, "cells": 128, "mean_from_the_stack_with_no_layer": -0.643}, "r2SCAN": {"vacuum_step_hafnia_less_silica_eV": -0.546, "slab_gap_eV": 4.23, "highest_filled_state_shares": {"Si": 0.02, "O": 0.94, "Hf": 0.01, "Ta": 0.0, "Sr": 0.02}, "lowest_empty_state_shares": {"Si": 0.29, "O": 0.68, "Hf": 0.0, "Ta": 0.0, "Sr": 0.03}, "threshold_shift_V": -1.476, "largest_force_left_eV_per_angstrom": 0.967, "dopants": {"Sr": {"effective_coordination_number": 5.38, "oxygen_bond_angstrom": 2.536, "share_of_its_oxygens_on_Si": 0.38, "share_of_its_oxygens_on_Hf": 0.54}, "Ta": {"effective_coordination_number": 5.21, "oxygen_bond_angstrom": 1.966, "share_of_its_oxygens_on_Si": 0.17, "share_of_its_oxygens_on_Hf": 0.67}}, "Si_O_Si_bridges": 45, "oxygens_on_one_Si": 6, "O_O_bonds": 0}, "structure_from_the_learned_potentials": {"cell_angstrom": [10.5, 10.5, 29.0], "elements": "Si O Si O Si O Si Si O O O Si O Si O O O Si O O O O Si O Si O O O O Si O O O O O O Si Si Si Si Si O O O O O Si O O O O O O O O O Si O O O Si Si O O O Si O Si O O Si Si O O Hf Hf O O Hf O Hf O O O O Hf Hf O Hf O Hf O O Hf O O O O O Hf O Hf O O O O Hf O O O O Hf O O Hf O O Hf Hf O O Hf O Hf Hf O Hf O O O Hf O O O Hf O O O O O O Hf Hf O Ta O O O Sr O Sr O O O Sr Ta O O O Sr Sr O Sr", "tags": "0101000011111101111111011001100100101110100001111000001000010100110100101212211221211221122211122111212111112212111122111222121212212212221212221111111111111111111", "positions_angstrom": [[3.743, 9.258, 7.126], [5.657, 3.926, 10.509], [0.996, 9.025, 6.285], [1.698, 2.989, 11.715], [5.669, 6.847, 7.292], [3.729, 0.395, 7.34], [1.188, 6.043, 5.965], [9.689, 3.949, 5.734], [7.714, 10.015, 12.583], [1.758, 8.185, 12.241], [7.794, 7.44, 13.173], [8.607, 0.294, 8.762], [1.08, 7.412, 9.855], [1.71, 4.237, 10.68], [6.398, 7.084, 8.717], [6.806, 9.1, 14.912], [3.919, 1.928, 10.925], [8.367, 6.787, 11.814], [0.378, 4.531, 9.757], [8.349, 9.124, 8.415], [5.515, 4.992, 12.97], [3.656, 2.319, 13.601], [3.985, 4.706, 6.087], [9.339, 1.619, 12.612], [2.929, 1.955, 12.26], [5.349, 4.508, 5.161], [6.988, 3.467, 6.995], [8.885, 0.383, 10.331], [2.254, 0.441, 12.497], [10.188, 5.199, 8.4], [9.614, 4.097, 7.361], [10.325, 9.789, 12.212], [8.946, 6.193, 8.684], [3.477, 3.138, 6.325], [1.858, 5.632, 11.619], [4.702, 2.614, 8.407], [6.461, 4.364, 11.868], [6.827, 8.838, 13.336], [4.377, 3.12, 9.912], [4.295, 1.884, 7.022], [8.481, 2.706, 13.445], [2.595, 9.152, 5.977], [4.532, 5.652, 7.337], [8.241, 4.316, 5.028], [0.747, 9.041, 7.895], [3.078, 4.146, 9.812], [0.981, 6.985, 11.399], [8.144, 7.805, 10.586], [10.018, 6.674, 12.029], [8.18, 1.117, 5.99], [0.695, 7.567, 5.618], [9.844, 1.242, 8.0], [0.072, 10.287, 5.796], [0.232, 5.026, 5.148], [1.639, 9.895, 10.23], [2.716, 5.594, 5.562], [6.854, 4.629, 5.843], [5.634, 1.477, 6.21], [7.288, 1.22, 8.401], [7.208, 3.069, 12.509], [9.772, 1.103, 6.348], [9.004, 0.199, 11.923], [5.046, 8.304, 6.79], [3.22, 8.6, 8.519], [7.701, 5.374, 11.459], [7.986, 7.566, 8.991], [6.85, 6.189, 6.353], [1.715, 8.733, 9.121], [0.929, 5.877, 7.576], [10.278, 2.436, 5.55], [1.387, 9.787, 11.827], [7.044, 1.832, 6.905], [6.781, 8.333, 20.234], [2.909, 3.09, 21.959], [5.265, 1.513, 18.501], [1.66, 6.582, 23.545], [5.763, 4.836, 23.969], [4.903, 7.772, 16.518], [2.762, 10.108, 19.753], [0.513, 4.832, 23.972], [1.66, 3.084, 23.545], [3.876, 3.038, 18.33], [8.158, 3.083, 21.959], [7.086, 9.186, 17.932], [9.37, 3.919, 14.078], [9.572, 8.332, 22.441], [6.91, 3.084, 23.546], [9.877, 8.133, 16.031], [2.562, 3.077, 19.862], [0.516, 8.332, 23.965], [4.322, 8.336, 22.441], [5.437, 10.086, 22.156], [4.031, 4.822, 20.282], [5.035, 4.834, 18.472], [1.542, 8.355, 19.61], [0.515, 1.334, 23.968], [8.157, 6.587, 21.958], [9.396, 1.355, 20.162], [1.588, 10.356, 17.985], [5.422, 8.271, 18.716], [2.956, 4.837, 23.917], [8.158, 6.739, 19.874], [0.186, 6.58, 22.156], [2.72, 6.288, 14.786], [6.335, 3.408, 18.995], [2.262, 8.41, 16.427], [8.113, 9.867, 19.681], [9.322, 8.327, 20.39], [0.188, 3.084, 22.155], [2.907, 10.083, 21.957], [9.602, 9.952, 18.265], [9.573, 4.832, 22.442], [10.295, 4.755, 16.383], [3.975, 6.694, 18.531], [0.228, 1.241, 18.446], [1.582, 1.278, 20.087], [8.207, 1.338, 23.917], [1.659, 10.082, 23.542], [0.553, 8.418, 17.609], [1.113, 3.112, 18.39], [6.557, 6.304, 18.615], [9.573, 1.335, 22.441], [5.765, 1.334, 23.97], [6.909, 6.585, 23.544], [8.055, 2.916, 19.844], [2.957, 8.334, 23.916], [2.538, 6.663, 19.918], [2.957, 1.336, 23.91], [4.363, 5.048, 16.602], [8.204, 4.835, 23.914], [4.322, 4.835, 22.442], [9.081, 4.841, 20.274], [8.208, 8.335, 23.917], [8.157, 10.086, 21.96], [0.06, 4.919, 18.461], [5.436, 3.085, 22.157], [2.908, 6.585, 21.958], [5.766, 8.337, 23.968], [6.98, 1.081, 19.523], [0.184, 10.083, 22.155], [4.075, 1.341, 20.303], [4.325, 1.334, 22.44], [6.911, 10.084, 23.546], [5.436, 6.586, 22.154], [8.949, 3.441, 16.094], [7.901, 2.097, 14.841], [4.031, 8.378, 20.349], [1.584, 6.34, 17.757], [0.284, 6.276, 14.634], [7.395, 4.45, 16.195], [8.34, 10.42, 16.102], [8.987, 3.476, 18.182], [5.351, 8.636, 12.801], [4.368, 10.065, 18.386], [3.999, 6.741, 12.813], [3.262, 6.747, 16.516], [9.493, 6.713, 18.357], [1.426, 4.967, 20.047], [5.577, 1.361, 16.589], [7.52, 7.027, 16.292], [4.427, 9.976, 15.613], [9.861, 1.752, 16.622], [5.36, 3.335, 14.988]]}, "structure_after_r2SCAN": {"cell_angstrom": [10.5, 10.5, 29.0], "elements": "Si O Si O Si O Si Si O O O Si O Si O O O Si O O O O Si O Si O O O O Si O O O O O O Si Si Si Si Si O O O O O Si O O O O O O O O O Si O O O Si Si O O O Si O Si O O Si Si O O Hf Hf O O Hf O Hf O O O O Hf Hf O Hf O Hf O O Hf O O O O O Hf O Hf O O O O Hf O O O O Hf O O Hf O O Hf Hf O O Hf O Hf Hf O Hf O O O Hf O O O Hf O O O O O O Hf Hf O Ta O O O Sr O Sr O O O Sr Ta O O O Sr Sr O Sr", "tags": "0101000011111101111111011001100100101110100001111000001000010100110100101212211221211221122211122111212111112212111122111222121212212212221212221111111111111111111", "positions_angstrom": [[3.743, 9.258, 7.126], [5.54, 4.129, 10.349], [0.996, 9.025, 6.285], [1.622, 2.98, 11.672], [5.669, 6.847, 7.292], [3.729, 0.395, 7.34], [1.188, 6.043, 5.965], [9.689, 3.949, 5.734], [7.669, 10.081, 12.54], [1.706, 8.219, 12.192], [7.992, 7.548, 13.183], [8.611, 0.306, 8.779], [1.121, 7.395, 9.831], [1.666, 4.233, 10.652], [6.398, 7.084, 8.717], [6.534, 9.082, 14.704], [3.946, 2.066, 11.024], [8.389, 6.845, 11.781], [0.32, 4.538, 9.767], [8.347, 9.149, 8.394], [5.433, 4.95, 12.879], [3.378, 2.35, 13.715], [3.985, 4.706, 6.087], [9.235, 1.658, 12.733], [2.852, 2.005, 12.275], [5.349, 4.508, 5.161], [6.988, 3.467, 6.995], [8.905, 0.448, 10.342], [2.257, 0.445, 12.452], [10.188, 5.199, 8.4], [9.614, 4.097, 7.361], [10.303, 9.866, 12.242], [8.946, 6.193, 8.684], [3.477, 3.138, 6.325], [1.911, 5.626, 11.562], [4.702, 2.614, 8.407], [6.387, 4.455, 11.709], [6.816, 8.818, 13.172], [4.322, 3.181, 9.882], [4.295, 1.884, 7.022], [8.258, 2.845, 13.271], [2.595, 9.152, 5.977], [4.532, 5.652, 7.337], [8.241, 4.316, 5.028], [0.747, 9.041, 7.895], [2.958, 4.083, 9.693], [1.002, 6.956, 11.37], [8.232, 7.878, 10.553], [10.034, 6.64, 11.951], [8.18, 1.117, 5.99], [0.695, 7.567, 5.618], [9.844, 1.242, 8.0], [0.072, 10.287, 5.796], [0.232, 5.026, 5.148], [1.586, 9.919, 10.192], [2.716, 5.594, 5.562], [6.854, 4.629, 5.843], [5.634, 1.477, 6.21], [7.288, 1.22, 8.401], [7.253, 3.116, 12.037], [9.772, 1.103, 6.348], [8.967, 0.279, 11.944], [5.046, 8.304, 6.79], [3.22, 8.6, 8.519], [7.578, 5.537, 11.389], [7.992, 7.585, 8.986], [6.85, 6.189, 6.353], [1.714, 8.729, 9.115], [0.929, 5.877, 7.576], [10.278, 2.436, 5.55], [1.35, 9.818, 11.786], [7.044, 1.832, 6.905], [6.267, 8.952, 20.108], [2.366, 3.722, 21.81], [4.791, 2.153, 18.433], [1.117, 7.214, 23.396], [5.22, 5.468, 23.82], [4.212, 8.642, 16.41], [2.21, 10.727, 19.631], [-0.03, 5.464, 23.822], [1.117, 3.716, 23.396], [3.421, 3.69, 18.154], [7.615, 3.715, 21.81], [6.566, 9.86, 17.853], [9.118, 4.102, 13.868], [9.029, 8.964, 22.292], [6.367, 3.716, 23.396], [9.285, 8.816, 15.965], [2.08, 3.706, 19.693], [-0.028, 8.964, 23.816], [3.779, 8.968, 22.292], [4.894, 10.718, 22.006], [3.514, 5.453, 20.123], [4.572, 5.464, 18.315], [1.042, 8.968, 19.426], [-0.028, 1.966, 23.819], [7.614, 7.219, 21.809], [8.89, 1.976, 20.037], [1.102, 11.006, 17.767], [4.91, 8.922, 18.572], [2.413, 5.47, 23.768], [7.665, 7.377, 19.73], [-0.357, 7.212, 22.006], [2.378, 6.866, 14.648], [5.896, 4.047, 18.804], [1.534, 8.92, 16.191], [7.585, 10.514, 19.57], [8.819, 8.967, 20.227], [-0.355, 3.716, 22.006], [2.363, 10.715, 21.808], [9.09, 10.615, 18.14], [9.03, 5.464, 22.293], [9.762, 5.424, 16.16], [3.518, 7.306, 18.38], [-0.31, 1.911, 18.277], [1.045, 1.912, 19.899], [7.664, 1.97, 23.768], [1.116, 10.714, 23.393], [-0.06, 9.081, 17.527], [0.711, 3.733, 18.149], [6.095, 6.941, 18.448], [9.03, 1.967, 22.292], [5.221, 1.966, 23.821], [6.365, 7.217, 23.395], [7.588, 3.55, 19.693], [2.414, 8.966, 23.766], [2.044, 7.254, 19.752], [2.414, 1.968, 23.761], [4.061, 5.767, 16.414], [7.661, 5.467, 23.764], [3.779, 5.468, 22.293], [8.556, 5.462, 20.085], [7.665, 8.967, 23.768], [7.614, 10.718, 21.811], [-0.397, 5.499, 18.272], [4.893, 3.717, 22.008], [2.364, 7.217, 21.809], [5.222, 8.969, 23.819], [6.465, 1.734, 19.482], [-0.359, 10.715, 22.006], [3.532, 2.015, 20.16], [3.782, 1.966, 22.29], [6.368, 10.717, 23.397], [4.893, 7.218, 22.005], [8.621, 3.925, 15.823], [7.406, 2.494, 14.599], [3.5, 8.99, 20.199], [1.167, 6.86, 17.636], [-0.034, 7.287, 14.547], [7.014, 4.816, 16.01], [7.633, 10.875, 15.907], [8.645, 3.911, 18.031], [5.626, 8.354, 12.292], [3.819, 10.723, 18.328], [4.008, 6.849, 12.846], [2.794, 7.387, 16.379], [9.052, 7.336, 18.227], [0.898, 5.56, 19.903], [5.069, 1.845, 16.544], [7.235, 7.332, 16.214], [3.165, 10.879, 15.827], [9.422, 2.232, 16.353], [5.027, 3.679, 14.978]]}, "run_times": ["melt and quench of 2 cells with the learned potential PET-MAD, 64 runs (163 atoms): 2,571 to 5,003 s each on 4 vCPUs (AMD EPYC, Intel Xeon).", "r²SCAN relaxation, 128 runs (163 atoms): 130 to 856 s each on 16 vCPUs (AMD EPYC, Intel Xeon).", "HSE06 single point, 4 runs (163 atoms): 419 to 709 s each on 16 vCPUs (AMD EPYC, Intel Xeon)."]}